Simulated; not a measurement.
{"formula": "Tl2LaAcS4", "space_group": "P2/m", "property": "refractive index and optical absorption", "method": {"name": "r²SCAN+rVV10 by independent particles, moved to HSE06's gap, without excitons, local fields, phonons or spin–orbit coupling", "program": "dft", "known_error": "In our tests on 54 crystals with direct gaps over 1.2 eV, it missed the refractive index measured below the gap by 3% on average, while Abbe numbers were about a quarter too high, and absorption near the edge was often only half the measured."}, "notes": ["If p, d or f levels of Tl form a band edge, spin–orbit coupling mixes them, which can brighten a weak or forbidden transition, though not one that parity forbids, and can shrink the spread between polarisations. r²SCAN+rVV10 misplaces the f levels of La, so the transitions from or to them are unreliable.", "The onsets share the error of HSE06's gap. In our tests on 150 semiconductors to which it gave 1 to 4 eV, HSE06 missed the measured gap by 0.3 eV on average, and was up to about 1 eV too narrow in ionic ones.", "Coordinates of k are in the reciprocal axes of the conventional cell.", "The remaining notes are on the crystal's structure and ground state.", "The gap in r²SCAN+rVV10 is typically 20 to 30% too narrow, by our tests."], "caution": "Some of these results are doubtful; see the notes after them.", "values": {"refractive_index_at_long_wavelengths": 2.5, "electronic_permittivity": 6.23, "refractive_index_at_589_nm": 2.67, "birefringence_at_long_wavelengths": 0.006, "birefringence_at_589_nm": 0.006, "abbe_number": 12, "onset_of_direct_absorption_at_1_per_μm_eV": 3.33, "onset_above_band_gap_eV": 0.67, "onset_of_direct_absorption_at_10_per_μm_eV": 3.9, "direct_absorption_at_589_nm_per_μm": 0, "efficiency_of_an_ideal_solar_cell_0.5_μm_thick_by_direct_absorption_percent": 2.0}, "structure": {"cell": {"a": 7.506, "b": 4.332, "c": 7.754, "beta": 108.81}, "sites": [["Tl", "1a", 0, 0, 0], ["Tl", "1e", 0.5, 0.5, 0], ["La", "1f", 0, 0.5, 0.5], ["Ac", "1g", 0.5, 0, 0.5], ["S", "2m", 0.2298, 0, 0.7099], ["S", "2n", 0.2551, 0.5, 0.2869]], "relaxed_in": "r²SCAN+rVV10", "starting_structure": "a calculated one from the Alexandria database"}, "ground_state": {"method": "r²SCAN+rVV10", "program": "dft", "energy_above_hull_meV_per_atom": 30, "magnetic_order": "none"}, "notes_on_the_results": {"notes": ["Every transition is moved up by 0.39 eV, which makes the least direct gap 2.85 eV, as in HSE06. The band gap in HSE06 is 2.66 eV, and without phonons nothing is absorbed between the two.", "The transition across r²SCAN+rVV10's least direct gap, at the zone-boundary point k = (0, 0, 0.5), is forbidden or nearly so: its Kane energy 2|p|²/m is under 0.01 eV. The first transition at that point whose mean Kane energy is 1 eV or more lies 0.22 eV higher.", "Direct absorption that is under 1 per μm, but can still matter in a thick piece, begins at the least direct gap of 2.85 eV.", "Some polarisation reaches 1 per μm at 3.14 eV, and at 3.50 eV all of them do, a spread of 0.35 eV. The first polarisation lies perpendicular to the ab plane and the last along a, 90° apart.", "Up to 10 eV, the mean ε₂, smoothed by 0.1 eV, has peaks of 13 at 5.4 eV and 3.5 at 8.1 eV.", "Sunlight (AM1.5G) offers 4.4 mA/cm² above the band gap of 2.66 eV, of which a film 500 nm thick on a mirror, with no reflection at its front, absorbs 0.9 by direct transitions. With only the radiative loss of a perfect absorber with that gap, a film's efficiency would be 2.0%.", "Spin–orbit coupling, which is left out, narrows the least direct gap by 0.05 eV, and may move the onsets by as much."]}, "run_times": {"this_property": ["HSE06 single point with band energies (8 atoms, 48 k-points, bands at 7 k-points): 22 s on 16 vCPUs (Intel Xeon).", "r²SCAN+rVV10 single point with independent-particle optics, 2 runs (8 atoms, 80 k-points): 39 s (1 k-point for the optics, 40 empty bands) and 9.2 min (67 empty bands, k·p interpolation between the k-points) on 4 vCPUs (Intel Xeon).", "Together these used 45 vCPU-minutes."]}}